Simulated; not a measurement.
{"film": "amorphous In–Ga–Zn oxide (In:Ga:Zn = 2:1:1)", "defect": "none", "method": "Plane-wave PAW DFT in VASP 6.6.1, with the potentials In_d, Ga_d_GW, Zn, O and H, at 450 eV, in a periodic amorphous cell of about 72 metal atoms, made self-consistent at the one k-point (¼, ¼, ¼). Each run begins with a rough one in PBEsol, which in a charged cell gives a BRMIX warning, as it starts from neutral atoms. Every run is a single point at a structure that r²SCAN relaxed in our DFT code, in a cell that a learned potential had quenched. The O K edge is the absorption of X-rays by one O's 1s electron, in the dipole approximation, as the mean of three polarisations. The cell is made self-consistent, without spin, with a whole 1s electron or half of one taken from that O and from the cell, in the meta-GGA r²SCAN or LAK. With that density held, the empty levels are found at four special k-points. A line's energy is its level, plus the cost in total energy of the whole hole in the same functional, plus one constant for each method, which puts crystalline ZnO's highest peak at 537.6 eV, the median of seven published spectra, which span 1.1 eV. Lines are Gaussians, 1 eV wide at half height, and there are no vibrations or excitations of a second electron. Everything is for 528 to 548 eV. The edge is where the cross-section first reaches 0.25 Mb, the mean energy is weighted by it, and a peak is a maximum that stands out by 3% of the highest. An initial-state shift is the depth of r²SCAN's 1s level with no hole, less the mean in the perfect cell. The O were drawn at random. In, Ga and Zn count as bonded to O within 2.65, 2.35 and 2.5 Å, and to H within 2.45, 2.2 and 2.25, and H to O within 1.3.", "film's_making": "The film is modelled by 8 cubic, periodic and stoichiometric cells of 171 atoms, with no surface and no hydrogen of their own. A learned potential cooled each from a melt, at 10 K/ps from 1,900 to 700 K, at no pressure. r²SCAN relaxed the cells to zero pressure, though a cube keeps a shear stress of about 1 GPa, and aged them: it put a vacancy (neutral, and +2) or a proton at each O, or a hydride beside each metal atom, relaxed, undid that and relaxed again, and kept any form that was over 0.04 eV lower with no O–O or metal–metal bond. A wider search can still find lower ones. A sputtered or ALD film isn't made so, and its structure may differ.", "known_errors": "At three sites in r²SCAN with a whole hole, a 3×3×3 mesh in place of the four k-points changed the cross-section by 1% on average, and moved the edge and peaks by at most 0.1 eV, though a faint peak can come or go. No larger cell was tried, and no second code has repeated a spectrum.", "lab_check": "Six measured peaks of crystalline β-Ga₂O₃, In₂O₃ and Mg(OH)₂ were compared with our nearest ones. On the scale that we had fixed beforehand, from the highest peaks of ZnO and MgO, r²SCAN's with a whole hole were 1.0 eV off on average, or 30% of the peaks' spacing, which misses our bar of 15%. That matched different peaks of MgO, so after seeing the spectra we set the scale here on ZnO alone. On it the miss is 0.5 eV (15%) with a whole hole in either functional, which is no fresh test. Half a hole does as well on the oxides, but gives no separate first peak in the hydroxide. The heights weren't checked, and we found no measured spectrum of a film like these or of a defect.", "series": "O K edges: perfect cells of amorphous In–Ga–Zn oxide (In:Ga:Zn = 2:1:1)", "cell": {"name": "cell 3", "atoms": "In36 Ga18 Zn18 O99", "side_Å": 13.0, "film's_density_g/cm³": 6.1}, "atoms": [{"O": "atom 127", "neighbours_(and_how_many_O_each_metal_has)": "In at 2.08 Å (6 O), In at 2.16 Å (5 O), In at 2.26 Å (5 O), In at 2.26 Å (6 O)", "initial-state_shift_in_r²SCAN_eV": 0.19, "cross-section_in_Mb_at_every_0.5_eV_from_528_eV": {"r²SCAN, whole hole": "0.00 0.00 0.00 0.00 0.01 0.04 0.11 0.29 0.60 0.87 0.93 0.80 0.59 0.47 0.51 0.62 0.73 0.73 0.68 0.70 0.82 0.88 0.78 0.69 0.62 0.54 0.53 0.53 0.51 0.45 0.36 0.31 0.30 0.29 0.26 0.27 0.27 0.27 0.26 0.26 0.28"}, "peaks_in_eV_(and_Mb)": {"r²SCAN, whole hole": "532.9 (0.94), 536.2 (0.74), 538.4 (0.88)", "r²SCAN, half a hole": "533.0 (1.01), 538.4 (1.02), 541.5 (0.70)", "LAK, whole hole": "532.9 (0.86), 536.1 (0.71), 538.4 (0.83)"}, "edge_eV": {"r²SCAN, whole hole": 531.42, "r²SCAN, half a hole": 531.23, "LAK, whole hole": 531.38}, "mean_energy_eV": {"r²SCAN, whole hole": 538.21, "r²SCAN, half a hole": 538.38, "LAK, whole hole": 538.2}}, {"O": "atom 150", "neighbours_(and_how_many_O_each_metal_has)": "Zn at 2.04 Å (4 O), In at 2.18 Å (5 O), In at 2.20 Å (5 O), In at 2.25 Å (6 O)", "initial-state_shift_in_r²SCAN_eV": 0.24, "cross-section_in_Mb_at_every_0.5_eV_from_528_eV": {"r²SCAN, whole hole": "0.00 0.00 0.00 0.00 0.00 0.01 0.06 0.21 0.50 0.85 0.98 1.06 1.14 0.94 0.73 0.65 0.57 0.58 0.67 0.68 0.66 0.67 0.65 0.55 0.44 0.40 0.36 0.34 0.35 0.36 0.35 0.35 0.37 0.36 0.35 0.37 0.36 0.34 0.35 0.37 0.39"}, "peaks_in_eV_(and_Mb)": {"r²SCAN, whole hole": "533.9 (1.14), 537.2 (0.69)", "r²SCAN, half a hole": "533.7 (1.29), 538.4 (0.89)", "LAK, whole hole": "533.9 (1.14), 537.2 (0.65), 545.6 (0.37)"}, "edge_eV": {"r²SCAN, whole hole": 531.6, "r²SCAN, half a hole": 531.51, "LAK, whole hole": 531.55}, "mean_energy_eV": {"r²SCAN, whole hole": 538.16, "r²SCAN, half a hole": 538.27, "LAK, whole hole": 538.12}}, {"O": "atom 155", "neighbours_(and_how_many_O_each_metal_has)": "In at 2.05 Å (4 O), Zn at 2.10 Å (5 O), In at 2.24 Å (6 O), In at 2.29 Å (6 O)", "initial-state_shift_in_r²SCAN_eV": -0.03, "cross-section_in_Mb_at_every_0.5_eV_from_528_eV": {"r²SCAN, whole hole": "0.00 0.00 0.00 0.00 0.02 0.06 0.16 0.32 0.57 0.88 1.03 0.93 0.80 0.77 0.68 0.51 0.46 0.51 0.56 0.65 0.73 0.68 0.65 0.68 0.62 0.53 0.50 0.49 0.47 0.46 0.46 0.42 0.34 0.28 0.25 0.24 0.27 0.30 0.32 0.33 0.33"}, "peaks_in_eV_(and_Mb)": {"r²SCAN, whole hole": "533.0 (1.03), 538.0 (0.73)", "r²SCAN, half a hole": "533.0 (1.11), 537.7 (0.82), 539.3 (0.85)", "LAK, whole hole": "532.9 (0.99), 538.0 (0.70), 539.5 (0.65)"}, "edge_eV": {"r²SCAN, whole hole": 531.31, "r²SCAN, half a hole": 531.26, "LAK, whole hole": 531.24}, "mean_energy_eV": {"r²SCAN, whole hole": 538.17, "r²SCAN, half a hole": 538.28, "LAK, whole hole": 538.16}}, {"O": "atom 125", "neighbours_(and_how_many_O_each_metal_has)": "Ga at 1.90 Å (6 O), Zn at 2.02 Å (4 O), In at 2.12 Å (5 O), In at 2.29 Å (6 O)", "initial-state_shift_in_r²SCAN_eV": 0.05, "cross-section_in_Mb_at_every_0.5_eV_from_528_eV": {"r²SCAN, whole hole": "0.00 0.00 0.00 0.00 0.00 0.02 0.07 0.18 0.29 0.37 0.43 0.53 0.77 1.04 1.19 1.08 0.83 0.65 0.62 0.63 0.64 0.70 0.74 0.74 0.72 0.67 0.61 0.55 0.46 0.38 0.36 0.38 0.39 0.38 0.36 0.35 0.33 0.32 0.35 0.38 0.37"}, "peaks_in_eV_(and_Mb)": {"r²SCAN, whole hole": "535.0 (1.19), 539.2 (0.75)", "r²SCAN, half a hole": "535.4 (1.12), 539.7 (0.94)", "LAK, whole hole": "535.1 (1.19), 539.5 (0.69)"}, "edge_eV": {"r²SCAN, whole hole": 531.81, "r²SCAN, half a hole": 531.71, "LAK, whole hole": 531.81}, "mean_energy_eV": {"r²SCAN, whole hole": 538.75, "r²SCAN, half a hole": 539.0, "LAK, whole hole": 538.73}}, {"O": "atom 159", "neighbours_(and_how_many_O_each_metal_has)": "Ga at 1.87 Å (5 O), In at 2.06 Å (6 O), In at 2.10 Å (5 O)", "initial-state_shift_in_r²SCAN_eV": -0.32, "cross-section_in_Mb_at_every_0.5_eV_from_528_eV": {"r²SCAN, whole hole": "0.00 0.00 0.00 0.00 0.01 0.04 0.09 0.19 0.34 0.50 0.65 0.76 0.73 0.62 0.64 0.76 0.80 0.76 0.70 0.69 0.75 0.84 0.87 0.77 0.65 0.59 0.60 0.60 0.55 0.49 0.42 0.39 0.36 0.32 0.29 0.26 0.24 0.23 0.26 0.30 0.32"}, "peaks_in_eV_(and_Mb)": {"r²SCAN, whole hole": "533.6 (0.77), 535.9 (0.80), 538.8 (0.88)", "r²SCAN, half a hole": "533.8 (0.70), 535.8 (0.82), 539.1 (0.99)", "LAK, whole hole": "533.6 (0.74), 535.6 (0.79), 538.8 (0.85)"}, "edge_eV": {"r²SCAN, whole hole": 531.72, "r²SCAN, half a hole": 531.58, "LAK, whole hole": 531.73}, "mean_energy_eV": {"r²SCAN, whole hole": 538.57, "r²SCAN, half a hole": 538.89, "LAK, whole hole": 538.54}}, {"O": "atom 151", "neighbours_(and_how_many_O_each_metal_has)": "In at 2.15 Å (6 O), In at 2.19 Å (6 O), In at 2.25 Å (6 O), In at 2.27 Å (6 O)", "initial-state_shift_in_r²SCAN_eV": -0.19, "cross-section_in_Mb_at_every_0.5_eV_from_528_eV": {"r²SCAN, whole hole": "0.00 0.00 0.00 0.00 0.01 0.05 0.13 0.27 0.47 0.74 1.02 1.16 0.90 0.57 0.47 0.48 0.55 0.67 0.71 0.70 0.73 0.79 0.79 0.72 0.61 0.52 0.45 0.38 0.33 0.33 0.34 0.32 0.31 0.31 0.32 0.32 0.34 0.35 0.36 0.34 0.31"}, "peaks_in_eV_(and_Mb)": {"r²SCAN, whole hole": "533.4 (1.16), 538.7 (0.79), 546.9 (0.36)", "r²SCAN, half a hole": "533.3 (1.20), 539.2 (0.98), 546.5 (0.41)", "LAK, whole hole": "533.4 (1.12), 538.6 (0.75), 546.8 (0.35)"}, "edge_eV": {"r²SCAN, whole hole": 531.43, "r²SCAN, half a hole": 531.27, "LAK, whole hole": 531.37}, "mean_energy_eV": {"r²SCAN, whole hole": 538.24, "r²SCAN, half a hole": 538.32, "LAK, whole hole": 538.24}}, {"O": "atom 112", "neighbours_(and_how_many_O_each_metal_has)": "In at 2.17 Å (6 O), In at 2.18 Å (5 O), In at 2.19 Å (5 O), In at 2.24 Å (6 O)", "initial-state_shift_in_r²SCAN_eV": -0.4, "cross-section_in_Mb_at_every_0.5_eV_from_528_eV": {"r²SCAN, whole hole": "0.00 0.00 0.00 0.00 0.01 0.03 0.08 0.21 0.43 0.68 0.85 0.86 0.72 0.68 0.75 0.75 0.71 0.67 0.71 0.80 0.84 0.84 0.83 0.79 0.64 0.50 0.44 0.41 0.36 0.31 0.33 0.34 0.31 0.31 0.34 0.34 0.30 0.29 0.29 0.27 0.28"}, "peaks_in_eV_(and_Mb)": {"r²SCAN, whole hole": "533.3 (0.88), 535.2 (0.76), 538.2 (0.84), 543.3 (0.34), 545.2 (0.34)", "r²SCAN, half a hole": "533.2 (0.85), 535.0 (0.85), 539.1 (1.13)", "LAK, whole hole": "533.3 (0.83), 535.1 (0.75), 538.1 (0.81), 543.3 (0.34), 545.2 (0.33)"}, "edge_eV": {"r²SCAN, whole hole": 531.61, "r²SCAN, half a hole": 531.39, "LAK, whole hole": 531.62}, "mean_energy_eV": {"r²SCAN, whole hole": 538.26, "r²SCAN, half a hole": 538.46, "LAK, whole hole": 538.28}}, {"O": "atom 94", "neighbours_(and_how_many_O_each_metal_has)": "Ga at 1.92 Å (4 O), In at 2.11 Å (5 O), In at 2.25 Å (6 O), In at 2.45 Å (5 O)", "initial-state_shift_in_r²SCAN_eV": 0.47, "cross-section_in_Mb_at_every_0.5_eV_from_528_eV": {"r²SCAN, whole hole": "0.00 0.00 0.00 0.00 0.00 0.00 0.02 0.07 0.22 0.50 0.87 1.12 1.22 1.18 0.90 0.65 0.61 0.70 0.80 0.77 0.65 0.59 0.62 0.63 0.55 0.46 0.44 0.47 0.46 0.38 0.32 0.30 0.27 0.27 0.29 0.32 0.34 0.34 0.34 0.35 0.36"}, "peaks_in_eV_(and_Mb)": {"r²SCAN, whole hole": "534.2 (1.23), 537.1 (0.80), 539.3 (0.64), 541.6 (0.48)", "r²SCAN, half a hole": "534.6 (1.23), 537.1 (1.02), 539.3 (0.81), 541.3 (0.63)", "LAK, whole hole": "534.1 (1.20), 537.1 (0.77), 539.3 (0.62), 541.8 (0.46)"}, "edge_eV": {"r²SCAN, whole hole": 532.07, "r²SCAN, half a hole": 531.95, "LAK, whole hole": 532.04}, "mean_energy_eV": {"r²SCAN, whole hole": 538.26, "r²SCAN, half a hole": 538.46, "LAK, whole hole": 538.25}}], "mean_spectrum_of_those_atoms": {"cross-section_in_Mb_at_every_0.5_eV_from_528_eV": {"r²SCAN, whole hole": "0.00 0.00 0.00 0.00 0.01 0.03 0.09 0.22 0.43 0.67 0.84 0.90 0.86 0.78 0.73 0.69 0.66 0.66 0.68 0.70 0.73 0.75 0.74 0.70 0.61 0.53 0.49 0.47 0.44 0.40 0.37 0.35 0.33 0.31 0.31 0.31 0.31 0.30 0.32 0.32 0.33", "r²SCAN, half a hole": "0.00 0.00 0.00 0.01 0.02 0.07 0.14 0.26 0.45 0.67 0.86 0.93 0.87 0.85 0.83 0.78 0.76 0.78 0.81 0.83 0.85 0.88 0.91 0.89 0.78 0.68 0.65 0.61 0.56 0.50 0.47 0.43 0.40 0.37 0.37 0.36 0.35 0.36 0.37 0.36 0.36", "LAK, whole hole": "0.00 0.00 0.00 0.00 0.01 0.04 0.10 0.23 0.43 0.66 0.82 0.88 0.85 0.78 0.73 0.68 0.63 0.63 0.65 0.67 0.69 0.71 0.70 0.67 0.59 0.51 0.47 0.46 0.43 0.40 0.37 0.35 0.33 0.31 0.30 0.30 0.30 0.30 0.31 0.32 0.32"}, "peaks_in_eV_(and_Mb)": {"r²SCAN, whole hole": "533.5 (0.90), 538.6 (0.75)", "r²SCAN, half a hole": "533.4 (0.93), 539.1 (0.92)", "LAK, whole hole": "533.5 (0.88), 538.5 (0.71)"}, "edge_eV": {"r²SCAN, whole hole": 531.59, "r²SCAN, half a hole": 531.46, "LAK, whole hole": 531.56}, "mean_energy_eV": {"r²SCAN, whole hole": 538.33, "r²SCAN, half a hole": 538.51, "LAK, whole hole": 538.32}}, "run_times": ["r²SCAN ground state, with core levels and field gradients, in VASP (171 atoms): 623 s on 16 vCPUs (Intel Xeon).", "r²SCAN single point with a core hole, and its absorption at that density, in VASP, 8 runs (171 atoms): 1,470 to 2,891 s each on 16 vCPUs (AMD EPYC, Intel Xeon).", "r²SCAN single point with half a core hole, and its absorption at that density, in VASP, 8 runs (171 atoms): 1,747 to 2,866 s each on 16 vCPUs (AMD EPYC, Intel Xeon).", "LAK single point with a core hole, and its absorption at that density, in VASP, 8 runs (171 atoms): 1,503 to 2,743 s each on 16 vCPUs (AMD EPYC, Intel Xeon).", "LAK ground state, with core levels and field gradients, in VASP (171 atoms): 622 s on 16 vCPUs (AMD EPYC)."]}